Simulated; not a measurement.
{"material": "amorphous Sb₃₀Te₇₀", "nominal_atomic_percent": {"Sb": 30.0, "Te": 70.0}, "how_its_cells_were_made": "A learned potential (a NEP) cooled 6 melts of about 100 atoms (starting temperature 1200 K) at 0.7 to 6.3 K/ps, under 0.3 GPa, and another, PET-MAD, annealed them. VASP, in r²SCAN+rVV10 without spin, then relaxed each glass's atoms and volume at 0 K. The melts were cooled under a load, which was chosen to bring six trial glasses near their measured densities. So fast a quench leaves more disorder than a real glass has, and the composition may really crystallise or unmix.", "cell": "Number 5 of 6. One cell's values scatter about the glass's.", "atoms_in_the_cell": {"Sb": 30, "Te": 70}, "structure": {"method": "A learned potential's quench, last relaxed in r²SCAN+rVV10 by our DFT code.", "cubic_cell_side_angstrom": 15.258, "positions_angstrom": {"Sb": [[2.49, 5.62, 2.37], [11.03, 1.18, 6.88], [6.86, 1.46, 7.01], [14.04, 5.04, 8.4], [9.87, 6.07, 15.16], [2.54, 4.88, 12.02], [12.04, 10.48, 10.8], [15.14, 1.37, 8.1], [4.0, 13.4, 15.14], [15.13, 1.39, 0.32], [7.84, 0.88, 13.08], [14.68, 7.42, 11.64], [9.36, 12.62, 13.16], [14.54, 3.41, 4.24], [5.08, 8.65, 3.06], [8.65, 13.62, 1.9], [4.56, 0.37, 3.65], [0.52, 10.36, 8.87], [7.28, 3.62, 2.6], [12.68, 12.63, 0.12], [9.5, 9.72, 1.41], [11.99, 0.54, 2.7], [0.51, 13.13, 5.63], [9.12, 9.0, 8.64], [3.67, 2.21, 15.22], [6.68, 5.69, 7.57], [4.85, 11.05, 12.23], [4.05, 7.81, 9.34], [3.84, 14.11, 7.95], [1.69, 9.74, 3.83]], "Te": [[4.26, 4.95, 8.92], [2.05, 15.18, 14.06], [14.99, 6.06, 2.89], [2.09, 0.18, 6.11], [5.05, 11.56, 3.24], [7.06, 13.28, 9.73], [11.23, 7.39, 1.98], [10.32, 3.26, 5.09], [2.45, 7.63, 12.26], [10.37, 15.03, 0.12], [10.1, 2.52, 12.22], [10.2, 12.69, 8.23], [5.13, 8.49, 6.64], [7.05, 7.71, 1.2], [13.38, 0.63, 5.39], [11.12, 11.94, 2.61], [12.88, 3.05, 1.76], [1.28, 7.53, 8.53], [13.28, 0.98, 13.41], [6.98, 10.43, 7.39], [1.56, 4.2, 14.67], [4.94, 1.16, 9.06], [9.65, 7.04, 6.64], [8.7, 0.15, 10.51], [14.73, 10.44, 11.71], [11.19, 10.54, 13.77], [1.31, 1.4, 10.57], [6.89, 14.2, 5.61], [1.94, 13.97, 10.12], [2.88, 8.29, 1.23], [10.51, 9.32, 5.31], [14.51, 13.23, 8.26], [12.18, 7.18, 9.95], [12.42, 12.16, 6.6], [15.06, 4.41, 11.19], [7.48, 11.83, 15.24], [8.68, 3.85, 8.61], [14.75, 10.63, 0.57], [12.49, 5.0, 5.5], [5.55, 2.5, 12.33], [13.55, 7.47, 14.25], [8.03, 10.98, 11.2], [9.32, 3.43, 0.68], [8.19, 10.12, 3.99], [0.98, 3.68, 6.96], [14.2, 10.08, 3.22], [12.58, 2.68, 9.09], [7.66, 6.23, 3.62], [6.45, 4.8, 13.53], [2.45, 12.33, 2.63], [11.88, 13.34, 10.69], [6.18, 0.54, 1.3], [5.23, 4.68, 0.82], [8.34, 8.36, 12.87], [14.12, 13.66, 12.77], [12.96, 9.37, 8.05], [9.15, 0.27, 4.53], [5.05, 2.72, 5.18], [14.41, 14.39, 1.97], [0.49, 7.21, 5.62], [2.32, 11.12, 6.42], [8.87, 4.86, 11.21], [2.39, 2.07, 2.54], [5.78, 8.54, 13.8], [7.26, 7.25, 9.94], [3.06, 6.18, 5.21], [3.54, 10.97, 9.71], [2.7, 11.1, 14.03], [12.1, 5.17, 13.64], [5.29, 13.91, 12.57]]}}, "density": {"method": "The volume that VASP's r²SCAN+rVV10 gave after the learned potential's quench.", "known_error": "It was about 4% under the measured density in 32 chalcogenide glasses and films.", "g_per_cm3": 5.88}, "thermal_conductivity": {"method": "Calculated by the harmonic theory of Allen and Feldman, in r²SCAN+rVV10 without spin, by our plane-wave PAW DFT code. That relaxed the cell's atoms again at its volume, to 0.003 eV/Å, and found its force constants by perturbation theory, at 300 eV and Γ. They were interpolated to 4×4×4 wavevectors. The long-ranged forces of the Born charges are left out in this cell, where the filled and empty levels at that k-point, which may be a defect's, lie within 0.5 eV, and the levels there are smeared by 0.05 eV. A mode's diffusivity sums its couplings to the others by the heat flux, and we gave that sum's delta function a Gaussian's standard deviation of 0.25 meV, which is four spacings of the lower half of the modes. The modes have Bose–Einstein statistics, and the structure is frozen at every temperature. Anharmonicity, the long free paths of sound waves, any electrons' heat and a film's interfaces are left out.", "known_error": "It usually reads low, and it failed its check on changes. For about 35 chalcogenide glasses and films at room temperature, it gave a median of about 0.75 of the measured value, and 0.6 to 1.15 for eight in ten. Most bulk selenides read about 0.7, as did Ge₂Sb₂Te₅, the best-measured film, while one laboratory's films and two Te-rich glasses mostly read high. It followed the changes among bulk Ge–Ga–Se glasses, but among like tellurides it did worse than assuming none. Other temperatures are unchecked, and many such glasses soften or crystallise below 600 K.", "cautions": ["Some of these results are doubtful; see the notes after them."], "at_300_k_w_per_m_k": 0.154, "along_x_y_and_z_at_300_k_w_per_m_k": [0.152, 0.148, 0.161], "by_temperature_w_per_m_k": {"100 K": 0.145, "150 K": 0.15, "200 K": 0.152, "250 K": 0.153, "300 K": 0.154, "400 K": 0.155, "500 K": 0.155, "600 K": 0.155}, "notes_on_the_results": {"cautions": ["In this cell, some interpolated modes away from Γ are imaginary, and are left out."]}}, "notes_on_the_results": {"remarks": ["5 of the 6 melts showed Bragg peaks at first, and ended amorphous only when cooled again, faster."]}, "run_times": ["r²SCAN+rVV10 relaxation, perturbation theory and Allen–Feldman sums in our DFT code (100 atoms): 3,688 s on 16 vCPUs (AMD EPYC)."]}